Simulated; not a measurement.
{"formula": "FeRuP2", "space_group": "Pmc2_1", "property": "magnetic moments under pressure", "method": {"name": "r²SCAN, from cells of slightly less and more volume with the shape and atoms relaxed, at 0 K", "program": "dft", "known_error": "In our tests of r²SCAN on three strongly magnetic metals, the net moment's fall with pressure was within 12% of the measured one in two of them, but three times too small in YFe₂, and in 29 crystals whose d ln m/d ln V was 1 or more, another meta-GGA found no magnetic order in half, and typically differed by a factor of two in the rest."}, "notes": ["The remaining notes are on the crystal's structure and ground state.", "r²SCAN puts the magnetic metals Cr, Fe and Co too low in energy beside many of their compounds, so one that has been made can seem unstable, most of all where that element is among its competing phases.", "r²SCAN can give a metal moments that are too large, or that the real one lacks, and can choose the wrong order."], "structure": {"cell": {"a": 3.112, "b": 5.959, "c": 5.34}, "sites": [["Fe", "2a", 0, 0.0335, 0], ["Ru", "2b", 0.5, 0.4397, 0.0051], ["P", "2a", 0, 0.3046, 0.6925], ["P", "2b", 0.5, 0.1709, 0.3125]], "relaxed_in": "r²SCAN", "starting_structure": "a calculated one from the Open Quantum Materials Database"}, "values": {"log_moment_slope_with_log_volume": 5.5, "hydrostatic_bulk_modulus_GPa": 189}, "ground_state": {"method": "r²SCAN", "program": "dft", "energy_above_hull_meV_per_atom": 27, "magnetic_order": "antiferromagnetic"}, "notes_on_the_results": {"notes": ["With 2% less and more volume (steps of 0.02 in ln V), and the shape and atoms relaxed, in the same magnetic order, the pressure changes by +3.96 and −3.61 GPa, which is a bulk modulus of 189 GPa. Each 1% of volume changes a by 0.51%, b by 0.19% and c by 0.30%.", "The integral of the spin density's size, which is 0.37 μB per atom, changes by −11.07% when squeezed and by +10.94% when stretched, so d ln m/d ln V is 5.50."]}, "run_times": {"this_property": ["r²SCAN relaxation in a fixed cell, 8 runs (8 atoms, 896 k-points, spin-polarised): from 43 s (3 steps) to 70 s (5 steps) on 16 vCPUs (AMD EPYC), summing to 7.4 min."]}}